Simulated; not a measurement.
{"material": "amorphous SiO₂/largely crystalline HfO₂ with an oxide layer of 75% Zr and 25% Dy", "family": "dipole layers between amorphous silica and largely crystalline hafnia", "design": {"dopant": "Dy", "codopant": "Zr", "share": 75}, "added_cations_1e14_per_cm2": {"Dy": 1.81, "Zr": 5.44}, "method": "Learned potentials made this structure. NEP89 quenched the two films, and PET-MAD relaxed them, and then, with every mass set to 25 u, melted the middle of the stack at 5000 K, held it at 3200 K for 4.5 ps, cooled it to 1400 K in 9 ps and then to 100 K, and relaxed it. r²SCAN in our DFT code at 500 eV (PAW, Γ point, dipole correction) then relaxed it for up to 12 steps, towards 0.12 eV/Å. Atoms tagged 0 stayed where the potentials put them, and those tagged 2 moved as one body. The undoped stacks' and crystalline oxides' values were calculated beforehand in our DFT code, with the same PAW files. A threshold shift is the vacuum step of a blank, which is the same stack with a layer of HfO₂, less this stack's. The learned potential is poor for open 4f shells, so it melted Y in place of Dy, and only the DFT relaxation tells the two apart. There Dy is trivalent, with its 4f electrons held in the core, so their levels are left out of the gap.", "check_against_measurements": "This method missed its check: for six elements, differences between mean shifts were 0.32 V off, where 0.25 was allowed and predicting no change gives 0.44. That supports a large change's direction, and not its size. The other quantities are unchecked. Measured with Dy alone, in other stacks: about −0.25 V from a 1 nm cap, of which an unknown share reached the interface (Van Elshocht et al., Journal of Vacuum Science and Technology B 27, 209, 2009). No measured shift was compared for Zr.", "limits": "There is no silicon channel, gate metal or fixed charge, and the layer was put at the interface by hand. The potentials have no explicit long-range electrostatics. PET-MAD's energies favour large dipoles more than r²SCAN's do, so it probably exaggerates differences between layers. The slab's free faces can set its gap. The melt's height is fixed by an assumed volume for each oxide, which the added thickness mostly repeats.", "note": "This is one small glass. Its step scatters from glass to glass by 0.6 to 1.2 V, depending on the layer, so only the mean of many is a prediction. A state's shares are as our DFT code divides it among the atoms, and another division would give other shares.", "caution": "Some of these results are doubtful; see the notes after them.", "zero_of_the_shifts": "The blank only adds HfO₂ to HfO₂, which should shift nothing, yet its vacuum step lies 0.26 ± 0.05 V from that of the stack with no layer, for an unknown cause. So the zero of these shifts is unsure by about that much, and those from the blank were mostly more negative than the measured ones. This layer's mean shift is negative from the blank and positive from the stack with no layer, so the calculation doesn't show which way it moves a threshold.", "threshold_shift_of_all_cells_V": {"mean": -0.199, "standard_error": 0.063, "cells": 128, "mean_from_the_stack_with_no_layer": 0.065}, "r2SCAN": {"vacuum_step_hafnia_less_silica_eV": -0.999, "slab_gap_eV": 4.283, "highest_filled_state_shares": {"Si": 0.0, "O": 0.95, "Hf": 0.05, "Zr": 0.0, "Dy": 0.0}, "lowest_empty_state_shares": {"Si": 0.0, "O": 0.37, "Hf": 0.11, "Zr": 0.51, "Dy": 0.0}, "threshold_shift_V": -1.093, "largest_force_left_eV_per_angstrom": 0.086, "dopants": {"Dy": {"effective_coordination_number": 5.27, "oxygen_bond_angstrom": 2.261, "share_of_its_oxygens_on_Si": 0.4, "share_of_its_oxygens_on_Hf": 0.7}, "Zr": {"effective_coordination_number": 5.16, "oxygen_bond_angstrom": 2.067, "share_of_its_oxygens_on_Si": 0.2, "share_of_its_oxygens_on_Hf": 0.68}}, "Si_O_Si_bridges": 44, "oxygens_on_one_Si": 8, "O_O_bonds": 0}, "structure_from_the_learned_potentials": {"cell_angstrom": [10.5, 10.5, 29.0], "elements": "Si O Si Si Si O O O O Si O O Si O O O O O Si O O Si O O Si Si O Si O Si O O O O Si O O Si O Si O O O Si Si O Si Si Si O Si O O O Si O O O O O O O O Si O O O O O Si O O O Hf Hf Hf Hf Hf Hf O Hf O Hf O O O O O Hf Hf O O O O Hf O O O Hf O O O O O Hf O O O O Hf Hf Hf Hf O O O O O O O O Hf O Hf O O O Hf O O O O Hf O O O O Hf O Hf O O Hf O O Zr Zr O O O Zr O O O O Dy Zr O O O Zr O O Zr O O Dy", "tags": "11110110001110111110001100100110001001000111100100111100011001000011011112122121111121212221122221111212121121221211221111211221112211222222122211111111111111111111111", "positions_angstrom": [[8.817, 8.703, 12.147], [10.314, 2.188, 12.059], [6.068, 7.661, 11.77], [2.385, 7.482, 9.533], [8.864, 7.868, 6.392], [2.264, 2.756, 13.006], [1.671, 6.573, 10.654], [5.533, 2.681, 6.729], [7.373, 4.471, 6.089], [2.384, 2.802, 8.945], [1.938, 6.757, 13.422], [9.252, 3.744, 10.26], [4.993, 4.937, 11.737], [10.433, 10.126, 8.62], [4.768, 10.251, 10.612], [8.86, 1.229, 9.85], [8.955, 8.216, 10.566], [3.383, 1.748, 9.662], [7.935, 7.495, 9.502], [9.747, 3.645, 5.44], [7.304, 3.575, 8.533], [9.928, 2.061, 5.82], [2.758, 10.191, 12.509], [0.842, 4.677, 12.116], [4.35, 5.27, 8.849], [6.373, 3.944, 7.239], [2.714, 8.863, 10.276], [0.784, 9.171, 7.608], [3.167, 4.187, 8.73], [2.236, 10.391, 14.059], [5.922, 6.133, 12.308], [6.188, 0.344, 5.71], [8.029, 0.079, 7.556], [1.421, 7.861, 8.293], [1.188, 3.115, 11.857], [2.064, 2.247, 7.481], [4.922, 0.519, 8.063], [6.202, 2.173, 11.889], [10.311, 8.581, 6.471], [8.949, 4.845, 6.222], [3.718, 6.763, 8.928], [3.344, 0.901, 14.734], [7.283, 8.266, 12.672], [8.526, 4.51, 9.071], [4.783, 0.993, 9.61], [1.906, 10.106, 6.924], [2.13, 1.106, 6.348], [9.057, 2.333, 11.002], [5.07, 1.144, 6.563], [5.334, 5.141, 7.58], [3.67, 9.431, 11.437], [4.588, 8.262, 12.146], [5.92, 1.93, 10.297], [8.041, 5.903, 9.681], [7.746, 10.481, 5.95], [3.649, 1.097, 5.764], [9.071, 6.394, 5.717], [5.231, 4.918, 10.144], [5.451, 3.541, 12.379], [9.815, 1.931, 7.449], [0.899, 1.515, 5.349], [5.802, 1.048, 12.922], [9.45, 4.824, 7.779], [9.256, 0.728, 8.388], [8.181, 7.773, 7.877], [7.981, 8.925, 5.51], [3.442, 5.214, 12.019], [7.818, 2.389, 12.032], [8.751, 1.072, 5.233], [1.945, 5.856, 12.088], [6.459, 7.829, 10.18], [1.36, 2.964, 10.205], [1.797, 8.956, 19.848], [7.079, 9.08, 23.338], [5.394, 7.384, 18.335], [8.829, 6.496, 22.239], [5.327, 1.244, 22.237], [3.585, 4.779, 19.618], [5.327, 6.493, 22.24], [5.331, 6.236, 20.119], [7.029, 4.851, 19.685], [9.732, 3.798, 17.607], [7.132, 8.415, 15.654], [4.297, 5.676, 17.933], [1.826, 10.375, 23.708], [10.498, 6.242, 18.169], [0.082, 5.087, 21.76], [1.958, 6.189, 19.921], [0.078, 9.082, 23.339], [1.827, 6.494, 22.244], [0.075, 10.336, 21.755], [1.841, 0.949, 20.042], [6.836, 3.541, 17.962], [3.576, 10.331, 21.753], [0.078, 3.83, 23.341], [7.079, 2.357, 21.949], [1.826, 2.68, 23.764], [5.335, 3.65, 19.995], [8.889, 7.504, 18.263], [0.711, 0.456, 14.198], [8.822, 6.23, 20.105], [8.829, 7.931, 23.766], [5.305, 9.091, 15.047], [5.327, 10.372, 23.709], [7.076, 10.083, 19.621], [0.079, 7.613, 21.949], [1.564, 3.666, 19.471], [8.737, 3.635, 19.922], [8.826, 10.373, 23.713], [3.564, 9.95, 19.626], [8.829, 1.245, 22.238], [3.578, 9.08, 23.337], [0.103, 10.158, 19.602], [1.828, 7.934, 23.767], [5.331, 0.926, 20.105], [3.987, 4.894, 15.053], [7.08, 10.33, 21.753], [3.577, 7.606, 21.951], [5.426, 8.922, 19.759], [0.108, 8.791, 18.024], [3.591, 8.369, 18.119], [1.69, 7.523, 18.281], [0.077, 2.364, 21.946], [1.93, 2.122, 18.175], [7.181, 6.203, 18.191], [7.079, 7.607, 21.95], [8.825, 5.122, 23.71], [3.122, 2.988, 14.877], [8.794, 0.956, 20.102], [5.637, 6.914, 16.178], [5.328, 2.68, 23.763], [3.574, 5.079, 21.757], [10.431, 4.845, 19.586], [3.622, 3.302, 18.218], [7.075, 5.081, 21.755], [3.577, 2.357, 21.95], [5.326, 5.122, 23.713], [3.576, 3.829, 23.34], [8.829, 2.681, 23.766], [1.825, 1.246, 22.235], [10.4, 5.432, 14.791], [5.328, 7.932, 23.764], [7.078, 3.828, 23.338], [1.828, 5.123, 23.72], [8.904, 10.303, 12.242], [8.7, 2.227, 18.447], [5.272, 2.186, 18.489], [8.969, 2.475, 14.921], [9.827, 8.076, 13.241], [8.765, 8.957, 19.707], [9.31, 0.786, 13.943], [0.002, 1.175, 18.164], [5.016, 2.648, 15.978], [7.858, 10.24, 15.044], [1.81, 2.781, 16.263], [3.676, 7.352, 15.006], [5.577, 4.748, 16.324], [7.048, 0.964, 18.098], [1.87, 7.016, 16.321], [3.59, 0.782, 18.096], [0.387, 7.316, 14.833], [2.152, 8.956, 14.774], [8.984, 7.557, 16.094], [9.16, 4.254, 15.695], [7.311, 4.85, 15.425], [7.046, 8.736, 17.664], [5.618, 0.692, 14.947]]}, "structure_after_r2SCAN": {"cell_angstrom": [10.5, 10.5, 29.0], "elements": "Si O Si Si Si O O O O Si O O Si O O O O O Si O O Si O O Si Si O Si O Si O O O O Si O O Si O Si O O O Si Si O Si Si Si O Si O O O Si O O O O O O O O Si O O O O O Si O O O Hf Hf Hf Hf Hf Hf O Hf O Hf O O O O O Hf Hf O O O O Hf O O O Hf O O O O O Hf O O O O Hf Hf Hf Hf O O O O O O O O Hf O Hf O O O Hf O O O O Hf O O O O Hf O Hf O O Hf O O Zr Zr O O O Zr O O O O Dy Zr O O O Zr O O Zr O O Dy", "tags": "11110110001110111110001100100110001001000111100100111100011001000011011112122121111121212221122221111212121121221211221111211221112211222222122211111111111111111111111", "positions_angstrom": [[8.773, 8.757, 12.036], [10.268, 2.112, 12.022], [6.034, 7.575, 11.726], [2.341, 7.397, 9.503], [8.864, 7.868, 6.392], [2.341, 2.559, 12.708], [1.544, 6.364, 10.435], [5.533, 2.681, 6.729], [7.373, 4.471, 6.089], [2.384, 2.802, 8.945], [1.871, 6.769, 13.116], [9.248, 3.733, 10.259], [4.959, 4.868, 11.688], [10.433, 10.126, 8.62], [4.697, 10.163, 10.533], [8.809, 1.231, 9.829], [8.915, 8.247, 10.488], [3.391, 1.773, 9.686], [7.909, 7.47, 9.468], [9.747, 3.645, 5.44], [7.304, 3.575, 8.533], [9.928, 2.061, 5.82], [2.728, 10.127, 12.444], [0.842, 4.529, 12.035], [4.35, 5.27, 8.849], [6.373, 3.944, 7.239], [2.62, 8.712, 10.352], [0.784, 9.171, 7.608], [3.167, 4.187, 8.73], [2.23, 10.298, 13.994], [5.868, 6.067, 12.306], [6.188, 0.344, 5.71], [8.029, 0.079, 7.556], [1.421, 7.861, 8.293], [1.159, 2.979, 11.728], [2.064, 2.247, 7.481], [4.922, 0.519, 8.063], [6.184, 2.119, 11.873], [10.311, 8.581, 6.471], [8.949, 4.845, 6.222], [3.718, 6.763, 8.928], [3.363, 0.784, 14.629], [7.284, 8.155, 12.641], [8.53, 4.501, 9.069], [4.759, 0.961, 9.606], [1.906, 10.106, 6.924], [2.13, 1.106, 6.348], [9.004, 2.321, 10.987], [5.07, 1.144, 6.563], [5.334, 5.141, 7.58], [3.634, 9.353, 11.403], [4.567, 8.188, 12.104], [5.929, 1.846, 10.285], [8.052, 5.893, 9.692], [7.746, 10.481, 5.95], [3.649, 1.097, 5.764], [9.071, 6.394, 5.717], [5.276, 4.896, 10.11], [5.362, 3.458, 12.327], [9.815, 1.931, 7.449], [0.899, 1.515, 5.349], [5.818, 0.972, 12.884], [9.45, 4.824, 7.779], [9.256, 0.728, 8.388], [8.181, 7.773, 7.877], [7.981, 8.925, 5.51], [3.397, 5.163, 11.826], [7.774, 2.455, 12.01], [8.751, 1.072, 5.233], [1.88, 5.742, 11.893], [6.429, 7.774, 10.155], [1.251, 2.874, 10.085], [1.737, 8.788, 19.276], [7.021, 8.86, 22.737], [5.357, 7.207, 17.807], [8.771, 6.276, 21.638], [5.269, 1.025, 21.636], [3.54, 4.602, 19.05], [5.269, 6.274, 21.64], [5.29, 6.041, 19.54], [7.002, 4.62, 19.108], [9.717, 3.689, 17.147], [7.1, 8.169, 15.091], [4.283, 5.476, 17.372], [1.768, 10.155, 23.107], [10.458, 6.075, 17.657], [0.024, 4.868, 21.159], [1.947, 6.006, 19.374], [0.02, 8.863, 22.738], [1.769, 6.275, 21.643], [0.016, 10.117, 21.154], [1.769, 0.757, 19.454], [6.835, 3.351, 17.394], [3.518, 10.112, 21.152], [0.02, 3.611, 22.74], [7.021, 2.138, 21.348], [1.767, 2.461, 23.164], [5.298, 3.464, 19.429], [8.817, 7.296, 17.76], [0.724, 0.405, 14.109], [8.732, 6.006, 19.516], [8.771, 7.712, 23.165], [5.265, 8.964, 14.729], [5.269, 10.153, 23.109], [7.016, 9.891, 18.989], [0.021, 7.393, 21.348], [1.491, 3.476, 18.952], [8.671, 3.383, 19.333], [8.768, 10.154, 23.113], [3.523, 9.765, 19.032], [8.771, 1.025, 21.638], [3.52, 8.861, 22.736], [0.028, 9.967, 18.992], [1.77, 7.715, 23.166], [5.295, 0.72, 19.508], [4.01, 4.766, 14.605], [7.022, 10.111, 21.152], [3.519, 7.387, 21.351], [5.366, 8.732, 19.214], [0.051, 8.594, 17.417], [3.554, 8.172, 17.55], [1.643, 7.328, 17.796], [0.019, 2.145, 21.345], [1.855, 1.95, 17.652], [7.121, 5.951, 17.588], [7.021, 7.388, 21.349], [8.767, 4.903, 23.11], [3.158, 2.868, 14.554], [8.688, 0.765, 19.433], [5.639, 6.744, 15.651], [5.27, 2.461, 23.162], [3.516, 4.86, 21.156], [10.346, 4.606, 19.011], [3.529, 3.104, 17.73], [7.017, 4.862, 21.154], [3.519, 2.138, 21.349], [5.268, 4.902, 23.112], [3.518, 3.61, 22.74], [8.771, 2.462, 23.166], [1.767, 1.027, 21.634], [10.373, 5.334, 14.342], [5.27, 7.712, 23.163], [7.02, 3.609, 22.738], [1.77, 4.904, 23.119], [8.712, 10.35, 12.117], [8.634, 2.019, 17.752], [5.205, 2.042, 17.939], [8.844, 2.208, 15.004], [9.854, 8.245, 13.093], [8.73, 8.767, 19.17], [9.309, 0.636, 13.876], [-0.054, 0.979, 17.552], [5.005, 2.558, 15.655], [7.857, 10.038, 14.82], [1.714, 2.763, 15.8], [3.648, 7.226, 14.64], [5.64, 4.622, 15.832], [6.913, 0.755, 17.402], [1.876, 6.706, 15.895], [3.541, 0.606, 17.527], [0.364, 7.213, 14.592], [2.114, 8.853, 14.674], [8.907, 7.275, 15.632], [9.146, 4.185, 15.272], [7.326, 4.716, 14.832], [7.018, 8.506, 17.186], [5.679, 0.531, 14.91]]}, "notes_on_the_results": {"known_limit": "Where our DFT code holds a lanthanide's 4f shell in the core, it uses pslibrary's PAW files with an added f projector. That projector was set by agreement with VASP, so a repeat in VASP isn't wholly independent. "}, "run_times": ["melt and quench of 2 cells with the learned potential PET-MAD, 64 runs (167 atoms): 2,020 to 5,222 s each on 4 vCPUs (AMD EPYC, Intel Xeon).", "r²SCAN relaxation in our DFT code, 128 runs (167 atoms): 122 to 805 s each on 16 vCPUs (AMD EPYC, Intel Xeon).", "HSE06 single point in our DFT code, 4 runs (167 atoms): 458 to 646 s each on 16 vCPUs (AMD EPYC)."]}